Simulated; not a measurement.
{"formula": "Sm2Ru3Si5", "space_group": "P4/mnc", "property": "orbital make-up of the electronic states", "method": {"name": "r²SCAN, with Löwdin's projections of the states", "program": "our DFT code", "known_error": "In our tests on 61 crystals, our DFT code and VASP agreed within 0.05 eV on a centre and 1 point on a share nine times in ten, but another choice of orbitals often changes a share by 10 to 60% of itself, and typically moves a centre by 0.1 eV, or by 0.3 for an early metal's d and 0.7 for a metal's p."}, "notes": ["Our DFT code projects the states on free atoms' orbitals, made orthogonal by Löwdin's method, and our own script averages over energy, so counts and shares are approximate.", "A shell's centre is the mean energy of the middle 80% of its filled states, over all its element's atoms, and its marks are the means around their 10% and 90% points. Its count includes its share of the bonds, so a formally empty shell has one too.", "Energies are from the Fermi level, and states are counted down to −12 eV, or −17 for Sm 5d and Si 3p. A shell may have gaps between its marks, so its centre is a mean and needn't be a level. Weight in a distant band can pull a mark far out, and the centre too.", "Densities of states are of both spins, and are converged to about 5%, except beside narrow peaks and in dips. Those at the Fermi level are averaged over about 0.1 eV, so beside a steep edge they take in its tail.", "The rest of the states lies in shells that aren't named, such as most elements' outer s, or in no orbital, as between the atoms. Most metals' empty p shells aren't projected on, so their neighbours' counts and shares take in part of that weight.", "The d shell of Sm is wide enough to take in part of the neighbours' states, so its weight in the filled states and at the Fermi level can be too high.", "The remaining notes are on the crystal's structure and ground state.", "Sm is calculated as trivalent, with its 4f electrons held in the core, so their moment and levels are left out. Its PAW file is pslibrary's, regenerated with an added f projector that was set by agreement with VASP."], "caution": "The crystal's structure or ground state is in some doubt; see the notes after the results.", "values": {"filled_shells": {"Sm 5d": {"electrons_per_atom": 2.4, "centre_eV": -2.8, "lower_mark_eV": -7.5, "upper_mark_eV": -0.5}, "Ru 4d": {"electrons_per_atom": 7.5, "centre_eV": -2.84, "lower_mark_eV": -5.6, "upper_mark_eV": -1.0}, "Si 3p": {"electrons_per_atom": 2.7, "centre_eV": -3.81, "lower_mark_eV": -7.7, "upper_mark_eV": -1.1}}, "states_at_the_fermi_level_per_eV_per_atom": 0.26, "mean_states_per_eV_per_atom_in_ranges_from_the_fermi_level": {"−1.5 to 0 eV": 0.59, "−0.3 to 0 eV": 0.38, "0 to 0.3 eV": 0.3, "0 to 1.5 eV": 0.34}, "shares_at_the_fermi_level_percent": {"Ru 4d": 42, "Si 3p": 28, "Sm 5d": 22, "the rest": 7}, "states_at_the_fermi_level_per_eV_per_atom_of_its_element": {"Sm 5d": 0.29, "Ru 4d": 0.37, "Si 3p": 0.15}}, "structure": {"cell": {"a": 10.748, "c": 5.703}, "sites": [["Sm", "8h", 0.0721, 0.2346, 0], ["Ru", "4d", 0, 0.5, 0.25], ["Ru", "8h", 0.3535, 0.6247, 0], ["Si", "4e", 0, 0, 0.2714], ["Si", "8g", 0.1725, 0.6725, 0.25], ["Si", "8h", 0.179, 0.4783, 0]], "relaxed_in": "r²SCAN", "starting_structure": "a calculated one from the Materials Project"}, "ground_state": {"method": "r²SCAN", "program": "our DFT code", "energy_above_hull_meV_per_atom": 0, "magnetic_order_without_4f_moments": "none"}, "notes_on_the_results": {"notes": ["Within 1.5 eV of the Fermi level the density of states, per eV and atom and averaged over about 0.1 eV, is highest (1.03) at −1.40 eV. Within 1.5 eV of the Fermi level it is lowest (0.17) at +0.55 eV.", "The remaining notes are on the crystal's structure and ground state.", "Learned potentials relaxed some other structures of this formula and put them higher, and DFT didn't calculate them, so one may still be lower."]}, "run_times": {"this_property": ["Our DFT code, r²SCAN single point with density of states (40 atoms, 96 k-points, 432-point k-mesh for the density of states): 2.3 min on 16 vCPUs (AMD EPYC)."]}}